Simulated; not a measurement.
{"formula": "NiTeS2", "space_group": "R-3m", "property": "relaxed structure and formation energy", "method": {"name": "r²SCAN", "program": "dft", "known_error": "On magnetic metals in our tests, it missed measured formation enthalpies by 0.08 eV per atom and volumes by 2% on average. Its competing phases and elements may have used any of our builds. Put on one zero, their energies agreed within 0.13 meV per atom in nine of ten, but about one magnetic run in fifty ended in another state."}, "notes": ["A learned potential took the relaxation's first steps, and DFT finished it. No distortion of lower symmetry was looked for, except any that an order of spins or orbitals brings, so the crystal may be unstable against one.", "The values with spin–orbit coupling rest on a further run, with no atom moved and the spins started along c. All the others leave it out.", "The hull is built from a list of measured and predicted phases of these elements, in the same method. Most of those were relaxed by a learned potential and then loosely by DFT, which in a few left the potential's cell as it was.", "In our tests the cohesive energies of 22 transition metals missed by 0.4 eV per atom on average, and a compound carries its elements' errors in proportion.", "The states at the Fermi level are averaged over about 0.1 eV.", "Our list of phases has no other structure of this formula, so none was compared.", "Without a U, r²SCAN can turn an insulating sulfide or selenide with moments into a metal, as r²SCAN did GaV₄S₈ in our tests, though most such metals had no gap in HSE06 either.", "r²SCAN can give a metal moments that are too large, or that the real one lacks, and can choose the wrong order."], "values": {"formation_energy_eV_per_atom": -0.202, "energy_above_hull_meV_per_atom": 120, "cohesive_energy_eV_per_atom": 3.41, "band_gap_eV": 0.0, "states_at_fermi_level_per_eV_per_atom": 0.47, "unenhanced_sommerfeld_coefficient_mJ_per_K2_per_mol_of_atoms": 1.11, "density_g_per_cm3": 5.21, "volume_Å3_per_atom": 19.94, "magnetic_order": "antiferromagnetic", "kind_of_order_is_decided_in_this_method": true, "net_moment_μB_per_formula_unit": 0.0, "formation_energy_with_spin_orbit_eV_per_atom": -0.201, "band_gap_with_spin_orbit_eV": 0.0, "states_at_fermi_level_with_spin_orbit_per_eV_per_atom": 0.48, "dimensions_of_bonding": 3, "is_polar": false, "nearest_neighbours_Å": {"Ni–S": 2.34, "Te–S": 2.61}, "neighbours": {"Ni": "6 S at 2.34 Å [NiS₆ octahedron, angles 84 to 96°]", "Te": "2 S at 2.61 Å (180° apart)", "S": "3 Ni at 2.34 Å and 1 Te at 2.61 Å"}, "shortest_distances_of_other_pairs_Å": {"Ni–Ni": 3.48}, "lowest_mixture_of_other_formulas": [{"formula": "NiS2", "space_group": "Pa-3", "share_of_atoms": 0.75, "formation_energy_eV_per_atom": -0.429, "structure_is_from": "the Materials Project"}, {"formula": "Te", "share_of_atoms": 0.25}], "energy_above_that_mixture_meV_per_atom": 120}, "structure": {"cell": {"a": 3.481, "c": 22.796}, "sites": [["Ni", "3a", 0, 0, 0], ["Te", "3b", 0, 0, 0.5], ["S", "6c", 0, 0, 0.3855]], "relaxed_in": "r²SCAN", "before_relaxation": {"source": "a calculated one from the Alexandria database", "space_group": "R-3m", "cell": {"a": 3.471, "c": 22.953}, "sites": [["Ni", "3a", 0, 0, 0], ["Te", "3b", 0, 0, 0.5], ["S", "6c", 0, 0, 0.3839]]}}, "notes_on_the_results": {"notes": ["Through its 6 S, Ni shares edges with 6 Ni. That count leaves out Te.", "The formation energy is relative to ferromagnetic fcc Ni, trigonal Te and orthorhombic S₈."]}, "run_times": {"relaxation_and_ground_state": ["The learned potential PET-OMat, first guess at the structure, which DFT may not use (4 atoms): 7 s on 4 vCPUs (Intel Xeon).", "r²SCAN single point, 15 runs: from 5 s (4 atoms, 400 k-points, light settings) to 19 s (4 atoms, 1,600 k-points, spin-polarised, light settings) on 4 vCPUs (AMD EPYC), summing to 2.8 min.", "r²SCAN single point, 3 runs (spin-polarised): from 12 s (16 atoms, 128 k-points, light settings) to 44 s (8 atoms, 1,600 k-points) on 16 vCPUs (AMD EPYC), summing to 86 s.", "r²SCAN relaxation (4 atoms, 578 k-points, spin-polarised, 5 steps): 16 s on 4 vCPUs (AMD EPYC).", "r²SCAN relaxation, 2 runs (spin-polarised, 5 steps): 30 s (4 atoms, 3,200 k-points) and 39 s (8 atoms, 1,600 k-points) on 16 vCPUs (AMD EPYC).", "r²SCAN single point with band energies (8 atoms, 1,600 k-points, bands at 404 k-points, spin-polarised): 80 s on 16 vCPUs (AMD EPYC).", "r²SCAN single point with density of states (8 atoms, 120 k-points, 960-point k-mesh for the density of states, spin-polarised): 15 s on 16 vCPUs (AMD EPYC).", "r²SCAN+SOC single point with density of states (8 atoms, 120 k-points, 960-point k-mesh for the density of states): 55 s on 16 vCPUs (AMD EPYC).", "Together these used 94 vCPU-minutes."]}}